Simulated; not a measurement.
{"formula": "Y3Ag3TiS8", "space_group": "R-3m", "property": "electric field gradients and quadrupole couplings", "method": {"name": "r²SCAN", "program": "dft", "known_error": "In our tests on 74 crystals, 83 quadrupole couplings of various elements lay typically 10% from the measured ones, and within 25% four times in five, though small ones can be far off."}, "notes": ["The gradients are for atoms at rest. Vzz is the tensor's principal value of largest size. A coupling is the size of eQVzz/h, for the isotope's tabulated quadrupole moment Q (Stone, IAEA, INDC(NDS)-0833, 2021). A site's number counts its element's sites in the structure's order.", "The remaining notes are on the crystal's structure and ground state.", "r²SCAN puts Cu's and Ag's filled d levels too high, so such a compound's gap is typically 0.6 to 1.1 eV too narrow, and can close."], "values": {"sites": {"Ag": {"Vzz_1e21_V_per_m2": -2.5, "asymmetry": 0.37}, "Y": {"Vzz_1e21_V_per_m2": 3.38, "asymmetry": 0.3}, "Ti": {"Vzz_1e21_V_per_m2": -0.057, "asymmetry": 0.0, "Vzz_axis": "along c", "isotope": "49Ti", "quadrupole_coupling_size_MHz": 0.34, "highest_NQR_line_MHz": 0.073}, "S1": {"Vzz_1e21_V_per_m2": 0.84, "asymmetry": 0.0, "isotope": "33S", "quadrupole_coupling_size_MHz": 1.41, "highest_NQR_line_MHz": 0.706}, "S2": {"Vzz_1e21_V_per_m2": 1.22, "asymmetry": 0.58, "isotope": "33S", "quadrupole_coupling_size_MHz": 2.05, "highest_NQR_line_MHz": 1.08}}}, "structure": {"cell": {"a": 7.798, "c": 18.936}, "sites": [["Ag", "9d", 0.5, 0, 0.5], ["Y", "9e", 0.5, 0, 0], ["Ti", "3a", 0, 0, 0], ["S", "6c", 0, 0, 0.2527], ["S", "18h", 0.1522, 0.8478, 0.0742]], "relaxed_in": "r²SCAN", "starting_structure": "a calculated one from the Alexandria database"}, "ground_state": {"method": "r²SCAN", "program": "dft", "energy_above_hull_meV_per_atom": 65, "magnetic_order": "none"}, "run_times": {"this_property": ["r²SCAN single point with electric field gradients (15 atoms, 5×5×5 k-mesh): 14 s on 4 vCPUs (AMD EPYC)."]}}